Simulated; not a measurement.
{"formula": "Rb2NaAsF6", "space_group": "Fm-3m", "property": "spin–orbit splittings at the band edges", "method": {"name": "r²SCAN with spin–orbit coupling", "program": "dft", "known_error": "In our tests on 11 semiconductors with no atom heavier than tellurium, r²SCAN's split-off energies were typically 5% under the measured ones (in Carrier and Wei, arXiv:cond-mat/0403409), while its gaps are usually too narrow, and its spin splittings have had only one test against measurement (Sakano et al., arXiv:1205.3005)."}, "notes": ["The bands, and so the gap, were made self-consistent with spin–orbit coupling, with no atom moved.", "The crystal has an inversion, which with time reversal keeps every level twofold, so no band's spins are split.", "The remaining notes are on the crystal's structure and ground state.", "The gap of a halide in r²SCAN is typically 25 to 35% too narrow, by our tests."], "structure": {"cell": {"a": 8.628}, "sites": [["Rb", "8c", 0.25, 0.25, 0.25], ["Na", "4a", 0, 0, 0], ["As", "4b", 0.5, 0.5, 0.5], ["F", "24e", 0.2617, 0, 0]], "relaxed_in": "r²SCAN", "starting_structure": "a calculated one from the Materials Project"}, "values": {"r²SCAN_gap_without_the_coupling_eV": 5.02, "r²SCAN_gap_with_the_coupling_eV": 4.99, "valence_top_at": "W", "conduction_bottom_at": "L", "valence_spin_splitting_meV": 0, "valence_spin_splitting_coefficient_α_eV_Å": 0, "conduction_spin_splitting_meV": 0, "conduction_spin_splitting_coefficient_α_eV_Å": 0}, "ground_state": {"method": "r²SCAN", "program": "dft", "energy_above_hull_meV_per_atom": 47, "magnetic_order": "none"}, "notes_on_the_results": {"notes": ["Without the coupling, neither edge is a threefold level that lies clear of the other bands, so no split-off energy is given."]}, "run_times": {"this_property": ["r²SCAN+SOC single point with band energies (10 atoms, 4×4×4 k-mesh, with a search for the band edges over many further k-points): 5 s on 16 vCPUs (Intel Xeon)."]}}